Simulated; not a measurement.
{"formula": "Si2O3Cl2", "space_group": "R-3", "property": "Bader charges", "method": {"name": "r²SCAN+rVV10, with Bader's analysis of the density", "program": "our DFT code", "known_error": "In our tests on over 100 crystals, our DFT code's and VASP's mean charges of an element differed by 0.01 e in the median, and by about 0.3 e at most, in perchlorates, where our DFT code's match a calculation with all the electrons."}, "notes": ["A Bader charge is not an oxidation state: in a salt it's usually smaller, and in an alloy it also counts how the atoms share the space.", "Our own script averages the atoms' charges, and gives any maximum of the density on a bond between two like atoms of a non-metal or metalloid to those atoms.", "The remaining notes are on the crystal's structure and ground state.", "In a crystal of molecules, the gap in r²SCAN+rVV10 was typically 35 to 45% narrower than by G₀W₀ in our tests."], "structure": {"cell": {"a": 12.051, "c": 12.856}, "sites": [["Si", "6c", 0, 0, 0.2093], ["Si", "18f", 0.0077, 0.2135, 0.0694], ["O", "18f", 0.0049, 0.1287, 0.1674], ["O", "18f", 0.0807, 0.5458, 0.6646], ["Cl", "6c", 0, 0, 0.3653], ["Cl", "18f", 0.0256, 0.3164, 0.4533]], "relaxed_in": "r²SCAN+rVV10", "starting_structure": "a measured one from the Crystallography Open Database"}, "values": {"mean_charges_e": {"Si": 3.3, "O": -1.69, "Cl": -0.77}, "mean_basin_volumes_Å3": {"Si": 3.0, "O": 17.8, "Cl": 36.0}}, "ground_state": {"method": "r²SCAN+rVV10", "program": "our DFT code", "energy_above_hull_meV_per_atom": 34, "magnetic_order": "none"}, "notes_on_the_results": {"notes": ["The basins leave out 3% of the cell, where the density is under 0.001 electrons per bohr³.", "The remaining notes are on the crystal's structure and ground state.", "Its volume ends 5% smaller than in the measured structure from which it began. The calculation leaves out thermal and zero-point expansion."]}, "run_times": {"this_property": ["Our DFT code, r²SCAN+rVV10 single point with Bader charges (28 atoms, 81 k-points): 16 s on 16 vCPUs (AMD EPYC)."]}}